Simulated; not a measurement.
{"formula": "FeTe", "space_group": "P4/nmm", "property": "the elastic constants, and the bulk, shear and Young's moduli", "method": {"name": "small strains, starting from the crystal as relaxed in rVV10", "program": "VASP 6.6.1", "run_in": "rVV10", "as_run": ["VASP strained the relaxed crystal, in rVV10."], "by_quantity": ["bulk modulus: rVV10, Hill's mean"], "in_general": "The cell is strained slightly along each independent direction, its atoms are relaxed, and the elastic constants are read from the stresses, in the ground state's own method and magnetic order. The moduli are Hill's means for a dense polycrystal at 0 K. They say how a perfect crystal gives at first, and nothing of when it yields or breaks. Our DFT code, VASP or ABINIT gives the forces and stresses, and our own scripts fit the constants to them. Outside our DFT code they also relax the atoms, and they correct VASP's stress for its cutoff.", "caveats": ["The ground state's runs didn't search the filling of the open d or f shell, so a state of lower energy, perhaps with a gap, may have been missed.", "Real crystals have extra Fe between the layers, as in Fe₁.₀₅Te. It is left out here."]}, "notes": ["VASP strained the relaxed crystal, in rVV10."], "values": {"bulk_modulus_in_GPa": 32, "shear_modulus_in_GPa": 20, "Young's_modulus_in_GPa": 49}, "structure": {"origin_choice": 2, "cell": {"a": 3.775, "c": 6.534}, "sites": [["Fe", "2a", 0.75, 0.25, 0], ["Te", "2c", 0.25, 0.25, 0.2749]], "relaxed_in": "rVV10", "starting_structure": "a calculated one from the Materials Project"}, "notes_on_the_results": {"notes": ["Elastic constants in GPa (atoms relaxed under strains of about 2%, x along a and y in the plane of a and b, averaged over magnetic domains): C₁₁ = 70.3, C₁₂ = 26.7, C₁₃ = 17.1, C₃₃ = 39.5, C₄₄ = 15.0, C₆₆ = 33.9.", "A polycrystal, by Hill's mean: bulk modulus 31.8 GPa, shear modulus 19.6 GPa, Young's modulus 48.8 GPa, Poisson's ratio 0.24."]}, "run_times": {"this_calculation": ["The learned potential PET-OMat, finite-difference Hessian to precondition DFT's relaxation, 9 runs (8 atoms): 12 to 18 s each on 4 vCPUs (AMD EPYC), summing to 2.2 min.", "VASP, rVV10 relaxation in a fixed cell for the elastic constants, 9 runs (8 atoms, 1,458 k-points, spin-polarised): from 89 min (3 steps) to 4.0 h (4 steps) on 16 vCPUs, summing to 23 h.", "Together these used 369 vCPU-hours."]}}